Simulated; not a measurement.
{"material": "amorphous SiO₂/largely crystalline HfO₂ with an oxide layer of 50% Ga and 50% V", "family": "dipole layers between amorphous silica and largely crystalline hafnia", "design": {"dopant": "V", "codopant": "Ga", "share": 50}, "added_cations_1e14_per_cm2": {"Ga": 3.63, "V": 3.63}, "method": "Learned potentials made this structure. NEP89 quenched the two films, and PET-MAD relaxed them, and then, with every mass set to 25 u, melted the middle of the stack at 5000 K, held it at 3200 K for 4.5 ps, cooled it to 1400 K in 9 ps and then to 100 K, and relaxed it. r²SCAN at 500 eV (PAW, Γ point, dipole correction) then relaxed it for up to 12 steps, towards 0.12 eV/Å. Atoms tagged 0 stayed where the potentials put them, and those tagged 2 moved as one body. The undoped stacks' and crystalline oxides' values were calculated beforehand in the DFT code, with the same PAW files. A threshold shift is the vacuum step of a blank, which is the same stack with a layer of HfO₂, less this stack's.", "check_against_measurements": "This method missed its check: for six elements, differences between mean shifts were 0.32 V off, where 0.25 was allowed and predicting no change gives 0.44. That supports a large change's direction, and not its size. The other quantities are unchecked. No measured shift was compared for Ga. No measured shift was compared for V.", "limits": "There is no silicon channel, gate metal or fixed charge, and the layer was put at the interface by hand. The potentials have no explicit long-range electrostatics. PET-MAD's energies favour large dipoles more than r²SCAN's do, so it probably exaggerates differences between layers. The slab's free faces can set its gap. The melt's height is fixed by an assumed volume for each oxide, which the added thickness mostly repeats.", "note": "This is one small glass. Its step scatters from glass to glass by 0.6 to 1.2 V, depending on the layer, so only the mean of many is a prediction. A state's shares are as the DFT code divides it among the atoms, and another division would give other shares.", "zero_of_the_shifts": "The blank only adds HfO₂ to HfO₂, which should shift nothing, yet its vacuum step lies 0.26 ± 0.05 V from that of the stack with no layer, for an unknown cause. So the zero of these shifts is unsure by about that much, and those from the blank were mostly more negative than the measured ones. This layer's mean shift is negative from the blank and positive from the stack with no layer, so the calculation doesn't show which way it moves a threshold.", "threshold_shift_of_all_cells_V": {"mean": -0.063, "standard_error": 0.073, "cells": 124, "mean_from_the_stack_with_no_layer": 0.216}, "r2SCAN": {"vacuum_step_hafnia_less_silica_eV": -0.163, "slab_gap_eV": 2.19, "highest_filled_state_shares": {"O": 0.93, "Si": 0.0, "Hf": 0.05, "Ga": 0.0, "V": 0.01}, "lowest_empty_state_shares": {"O": 0.27, "Si": 0.01, "Hf": 0.01, "Ga": 0.0, "V": 0.71}, "threshold_shift_V": -1.46, "largest_force_left_eV_per_angstrom": 0.093, "dopants": {"Ga": {"effective_coordination_number": 4.34, "oxygen_bond_angstrom": 1.887, "share_of_its_oxygens_on_Si": 0.27, "share_of_its_oxygens_on_Hf": 0.73}, "V": {"effective_coordination_number": 3.93, "oxygen_bond_angstrom": 1.729, "share_of_its_oxygens_on_Si": 0.21, "share_of_its_oxygens_on_Hf": 0.57}}, "Si_O_Si_bridges": 43, "oxygens_on_one_Si": 9, "O_O_bonds": 0}, "structure_from_the_learned_potentials": {"cell_angstrom": [10.5, 10.5, 29.0], "elements": "O Si O Si O O O Si Si Si Si O O O O O O O Si O O O O O O O O Si Si O O O Si Si Si Si O O O O O Si O Si Si O O Si O O O Si Si Si O O Si O O O O O O O O O O Si Si O O Si O O O O Hf O Hf O Hf O O O O O O O Hf O O O O Hf O Hf Hf Hf Hf Hf O O O O O O O O Hf Hf O O O O O O O O Hf Hf O O Hf O Hf O O Hf O Hf O Hf O O Hf O Hf O Hf Hf O Hf O O O O O Ga Ga O O O Ga V O O O Ga O V O O V O O O V O", "tags": "111000110111011110001100110111010010110011110001111000000001000001000001122112111111121221121221221122221211112111222112122222222112112122121122111111111111111111111111", "positions_angstrom": [[8.907, 5.074, 15.492], [2.866, 4.561, 14.302], [6.259, 2.83, 9.352], [8.991, 2.382, 6.271], [5.299, 9.043, 7.17], [9.316, 6.219, 5.185], [7.512, 0.979, 12.499], [8.677, 0.637, 11.479], [4.609, 7.704, 7.753], [2.124, 4.816, 11.4], [6.028, 4.256, 10.041], [1.666, 0.105, 10.281], [9.418, 9.768, 7.533], [10.204, 1.076, 11.871], [7.027, 5.412, 9.582], [2.775, 6.304, 11.088], [4.522, 5.057, 9.619], [3.86, 3.095, 8.058], [1.38, 1.75, 6.63], [6.755, 5.609, 5.178], [2.816, 4.063, 12.656], [4.443, 7.663, 9.351], [10.026, 8.776, 5.184], [5.055, 3.831, 5.919], [6.014, 4.124, 11.64], [8.37, 1.354, 10.053], [8.08, 2.36, 7.625], [4.253, 6.639, 10.565], [9.708, 5.56, 11.299], [9.524, 7.071, 11.844], [10.437, 7.407, 7.383], [8.55, 4.612, 11.83], [5.292, 5.45, 5.851], [2.692, 6.386, 6.202], [2.692, 0.956, 9.359], [8.342, 5.941, 8.811], [5.258, 6.926, 11.726], [9.644, 5.556, 9.671], [0.071, 2.704, 6.544], [8.96, 0.892, 5.567], [2.144, 4.207, 9.844], [1.077, 0.191, 11.808], [0.592, 4.961, 11.785], [9.93, 8.528, 11.31], [9.948, 10.167, 6.034], [8.339, 5.241, 7.37], [8.464, 3.611, 5.352], [7.344, 1.681, 8.875], [8.654, 9.514, 11.344], [0.64, 9.164, 12.177], [2.958, 3.022, 19.78], [4.161, 2.634, 6.536], [5.199, 0.071, 7.685], [8.218, 5.172, 5.751], [0.951, 0.298, 6.032], [2.693, 2.35, 5.865], [10.4, 7.28, 5.752], [2.547, 5.174, 7.295], [3.906, 0.121, 8.664], [10.41, 8.502, 9.753], [8.208, 7.57, 8.652], [5.4, 6.366, 7.218], [3.919, 6.022, 5.168], [6.625, 0.3, 8.393], [1.715, 1.569, 8.194], [3.457, 1.901, 10.472], [4.995, 1.237, 6.559], [9.597, 8.398, 8.382], [3.162, 4.442, 8.623], [3.12, 7.67, 7.096], [1.366, 6.71, 5.35], [7.232, 4.404, 12.714], [9.654, 0.46, 17.672], [1.846, 9.75, 23.828], [1.847, 6.253, 23.832], [6.44, 4.933, 16.376], [3.646, 4.875, 19.841], [1.844, 2.75, 23.828], [7.994, 3.19, 15.732], [0.09, 6.271, 20.23], [6.733, 1.414, 18.95], [4.986, 7.754, 17.786], [2.918, 9.429, 19.661], [5.34, 6.258, 20.147], [6.636, 10.193, 17.315], [4.251, 4.503, 21.819], [0.179, 4.644, 17.908], [9.501, 4.508, 21.817], [2.997, 8.001, 23.404], [8.309, 1.17, 15.028], [0.386, 9.808, 20.231], [9.504, 8.0, 21.819], [2.188, 0.844, 18.024], [2.994, 1.001, 23.401], [6.772, 1.003, 22.015], [1.273, 8.14, 19.366], [0.411, 9.751, 22.299], [5.662, 6.252, 22.303], [4.518, 8.254, 19.697], [8.292, 9.114, 17.87], [9.498, 1.007, 21.816], [1.526, 4.503, 22.014], [9.537, 9.755, 23.767], [9.535, 2.755, 23.768], [9.85, 8.05, 18.612], [9.539, 6.252, 23.774], [5.379, 10.043, 20.082], [8.075, 5.504, 19.278], [3.705, 1.198, 19.674], [6.427, 6.162, 18.246], [6.776, 4.504, 22.013], [2.769, 6.707, 19.586], [9.142, 9.417, 15.852], [7.478, 7.407, 16.842], [4.247, 1.002, 21.818], [7.098, 6.252, 23.831], [4.288, 9.753, 23.776], [2.222, 0.807, 12.767], [5.031, 3.258, 16.77], [8.243, 1.003, 23.4], [7.021, 2.734, 17.46], [4.288, 6.25, 23.772], [8.247, 8.002, 23.402], [1.531, 8.002, 22.012], [2.994, 4.5, 23.402], [7.095, 2.754, 23.829], [6.778, 8.001, 22.014], [5.658, 2.754, 22.302], [7.097, 9.751, 23.829], [9.814, 1.012, 19.703], [4.733, 1.623, 17.991], [5.659, 9.751, 22.303], [0.348, 2.703, 20.22], [8.089, 10.45, 19.517], [0.408, 2.753, 22.299], [4.74, 4.719, 18.206], [8.245, 4.503, 23.402], [1.522, 1.002, 22.012], [9.713, 4.286, 19.537], [0.41, 6.253, 22.303], [5.553, 2.426, 20.218], [5.468, 9.024, 16.209], [4.253, 8.008, 21.821], [4.285, 2.752, 23.771], [7.468, 3.24, 13.747], [5.995, 2.14, 15.34], [6.03, 10.183, 14.457], [5.15, 6.626, 13.52], [8.864, 7.188, 19.977], [4.378, 10.102, 11.624], [7.263, 7.909, 19.285], [3.707, 3.595, 15.315], [0.123, 4.403, 16.111], [9.69, 0.49, 15.923], [5.035, 1.769, 13.019], [3.664, 9.907, 16.122], [9.883, 2.674, 16.114], [7.39, 6.246, 15.369], [1.372, 4.722, 14.867], [2.099, 10.243, 16.776], [1.565, 8.771, 17.429], [0.928, 0.324, 15.542], [6.49, 1.184, 13.975], [6.852, 5.736, 13.566], [3.621, 5.987, 14.167], [8.452, 2.557, 19.493], [3.845, 1.039, 12.017], [5.896, 7.58, 14.876]]}, "structure_after_r2SCAN": {"cell_angstrom": [10.5, 10.5, 29.0], "elements": "O Si O Si O O O Si Si Si Si O O O O O O O Si O O O O O O O O Si Si O O O Si Si Si Si O O O O O Si O Si Si O O Si O O O Si Si Si O O Si O O O O O O O O O O Si Si O O Si O O O O Hf O Hf O Hf O O O O O O O Hf O O O O Hf O Hf Hf Hf Hf Hf O O O O O O O O Hf Hf O O O O O O O O Hf Hf O O Hf O Hf O O Hf O Hf O Hf O O Hf O Hf O Hf Hf O Hf O O O O O Ga Ga O O O Ga V O O O Ga O V O O V O O O V O", "tags": "111000110111011110001100110111010010110011110001111000000001000001000001122112111111121221121221221122221211112111222112122222222112112122121122111111111111111111111111", "positions_angstrom": [[8.891, 5.158, 15.407], [2.856, 4.686, 14.293], [6.245, 2.843, 9.321], [8.991, 2.382, 6.271], [5.299, 9.043, 7.17], [9.316, 6.219, 5.185], [7.495, 0.987, 12.49], [8.657, 0.65, 11.476], [4.609, 7.704, 7.753], [2.12, 4.855, 11.393], [6.019, 4.264, 10.024], [1.647, 0.12, 10.281], [9.418, 9.768, 7.533], [10.183, 1.082, 11.874], [7.014, 5.418, 9.557], [2.755, 6.342, 11.039], [4.519, 5.068, 9.601], [3.86, 3.095, 8.058], [1.38, 1.75, 6.63], [6.755, 5.609, 5.178], [2.821, 4.139, 12.656], [4.442, 7.677, 9.341], [10.026, 8.776, 5.184], [5.055, 3.831, 5.919], [6.001, 4.137, 11.615], [8.359, 1.38, 10.052], [8.08, 2.36, 7.625], [4.245, 6.655, 10.55], [9.696, 5.578, 11.295], [9.499, 7.09, 11.82], [10.437, 7.407, 7.383], [8.531, 4.64, 11.819], [5.292, 5.45, 5.851], [2.692, 6.386, 6.202], [2.69, 0.954, 9.367], [8.342, 5.941, 8.811], [5.268, 6.933, 11.69], [9.642, 5.551, 9.664], [0.071, 2.704, 6.544], [8.96, 0.892, 5.567], [2.148, 4.216, 9.845], [1.063, 0.209, 11.813], [0.587, 4.998, 11.774], [9.924, 8.545, 11.296], [9.948, 10.167, 6.034], [8.339, 5.241, 7.37], [8.464, 3.611, 5.352], [7.334, 1.689, 8.874], [8.65, 9.531, 11.296], [0.627, 9.177, 12.173], [2.937, 3.139, 19.752], [4.161, 2.634, 6.536], [5.199, 0.071, 7.685], [8.218, 5.172, 5.751], [0.951, 0.298, 6.032], [2.693, 2.35, 5.865], [10.4, 7.28, 5.752], [2.547, 5.174, 7.295], [3.906, 0.121, 8.664], [10.421, 8.494, 9.743], [8.208, 7.57, 8.652], [5.4, 6.366, 7.218], [3.919, 6.022, 5.168], [6.625, 0.3, 8.393], [1.715, 1.569, 8.194], [3.456, 1.907, 10.46], [4.995, 1.237, 6.559], [9.597, 8.398, 8.382], [3.162, 4.442, 8.623], [3.12, 7.67, 7.096], [1.366, 6.71, 5.35], [7.206, 4.426, 12.698], [9.63, 0.6, 17.641], [1.805, 9.88, 23.81], [1.806, 6.382, 23.814], [6.456, 5.012, 16.367], [3.629, 4.988, 19.821], [1.803, 2.88, 23.81], [7.984, 3.271, 15.698], [0.049, 6.387, 20.208], [6.694, 1.505, 18.947], [4.954, 7.833, 17.774], [2.893, 9.523, 19.64], [5.311, 6.374, 20.13], [6.596, 10.257, 17.285], [4.21, 4.632, 21.8], [0.058, 4.72, 17.858], [9.46, 4.638, 21.799], [2.956, 8.131, 23.386], [8.252, 1.232, 15.033], [0.362, 9.944, 20.209], [9.463, 8.13, 21.801], [2.185, 0.916, 17.994], [2.952, 1.131, 23.383], [6.731, 1.133, 21.997], [1.246, 8.255, 19.357], [0.37, 9.88, 22.281], [5.621, 6.382, 22.285], [4.498, 8.37, 19.683], [8.268, 9.222, 17.836], [9.457, 1.137, 21.798], [1.485, 4.632, 21.996], [9.496, 9.884, 23.749], [9.494, 2.885, 23.75], [9.817, 8.184, 18.608], [9.498, 6.382, 23.756], [5.346, 10.179, 20.039], [8.029, 5.626, 19.269], [3.671, 1.313, 19.648], [6.392, 6.263, 18.225], [6.735, 4.634, 21.994], [2.74, 6.806, 19.569], [9.143, 9.504, 15.845], [7.445, 7.512, 16.809], [4.206, 1.132, 21.8], [7.057, 6.382, 23.813], [4.247, 9.883, 23.758], [2.204, 0.832, 12.761], [5.023, 3.357, 16.764], [8.202, 1.133, 23.382], [7.003, 2.782, 17.411], [4.247, 6.38, 23.754], [8.206, 8.131, 23.384], [1.49, 8.132, 21.994], [2.953, 4.63, 23.384], [7.054, 2.884, 23.811], [6.737, 8.131, 21.996], [5.617, 2.883, 22.284], [7.056, 9.881, 23.811], [9.784, 1.131, 19.692], [4.712, 1.722, 17.971], [5.618, 9.881, 22.285], [0.308, 2.828, 20.194], [8.073, 10.56, 19.484], [0.367, 2.882, 22.281], [4.735, 4.822, 18.191], [8.204, 4.633, 23.384], [1.481, 1.131, 21.994], [9.653, 4.396, 19.528], [0.369, 6.383, 22.284], [5.522, 2.545, 20.197], [5.451, 9.071, 16.195], [4.212, 8.138, 21.803], [4.244, 2.882, 23.753], [7.468, 3.25, 13.707], [5.938, 2.249, 15.289], [5.998, 10.26, 14.46], [5.158, 6.687, 13.494], [8.826, 7.314, 19.96], [4.358, 10.102, 11.618], [7.221, 8.025, 19.255], [3.692, 3.741, 15.317], [0.096, 4.5, 16.057], [9.685, 0.585, 15.904], [5.023, 1.797, 12.971], [3.65, 9.948, 16.098], [9.887, 2.76, 16.0], [7.388, 6.326, 15.346], [1.36, 4.867, 14.841], [2.089, 10.31, 16.748], [1.54, 8.852, 17.415], [0.919, 0.4, 15.519], [6.502, 1.244, 13.992], [6.816, 5.746, 13.55], [3.595, 6.113, 14.111], [8.408, 2.67, 19.474], [3.838, 1.046, 12.016], [5.91, 7.64, 14.835]]}, "run_times": ["melt and quench of 2 cells with the learned potential PET-MAD, 64 runs (168 atoms): 2,579 to 6,578 s each on 4 vCPUs (AMD EPYC, Intel Xeon).", "r²SCAN relaxation, 128 runs (168 atoms): 126 to 1,663 s each on 16 vCPUs (AMD EPYC, Intel Xeon).", "HSE06 single point, 4 runs (168 atoms): 616 to 1,709 s each on 16 vCPUs (AMD EPYC, Intel Xeon)."]}